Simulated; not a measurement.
{"formula": "Ba4PSe2Br", "space_group": "P2/m", "property": "refractive index and optical absorption", "method": {"name": "r²SCAN+rVV10 by independent particles, moved to HSE06's gap, without excitons, local fields, phonons or spin–orbit coupling", "program": "dft", "known_error": "In our tests on 54 crystals with direct gaps over 1.2 eV, it missed the refractive index measured below the gap by 3% on average, while Abbe numbers were about a quarter too high, and absorption near the edge was often only half the measured."}, "notes": ["The onsets share the error of HSE06's gap. In our tests on 150 semiconductors to which it gave 1 to 4 eV, HSE06 missed the measured gap by 0.3 eV on average, and was up to about 1 eV too narrow in ionic ones."], "caution": "The crystal's structure or ground state is in some doubt; see the notes after the results.", "values": {"refractive_index_at_long_wavelengths": 2.35, "electronic_permittivity": 5.51, "refractive_index_at_589_nm": 2.5, "refractive_index_at_589_nm_by_polarisation": {"at 53° from c": 2.41, "along b": 2.43, "at 34° from a": 2.65}, "birefringence_at_long_wavelengths": 0.07, "birefringence_at_589_nm": 0.237, "abbe_number": null, "onset_of_direct_absorption_at_1_per_μm_eV": 1.36, "onset_above_band_gap_eV": 0.18, "onset_of_direct_absorption_at_10_per_μm_eV": 2.55, "direct_absorption_at_589_nm_per_μm": 7.3, "efficiency_of_an_ideal_solar_cell_0.5_μm_thick_by_direct_absorption_percent": 28.4}, "structure": {"cell": {"a": 8.063, "b": 4.685, "c": 8.098, "beta": 108.9}, "sites": [["Ba", "2m", 0.2561, 0, 0.7699], ["Ba", "2n", 0.2448, 0.5, 0.2362], ["P", "1a", 0, 0, 0], ["Se", "1e", 0.5, 0.5, 0], ["Se", "1g", 0.5, 0, 0.5], ["Br", "1f", 0, 0.5, 0.5]], "relaxed_in": "r²SCAN+rVV10", "starting_structure": "a calculated one from the Alexandria database"}, "ground_state": {"method": "r²SCAN+rVV10", "program": "dft", "energy_above_hull_meV_per_atom": 35, "magnetic_order": "none"}, "notes_on_the_results": {"notes": ["Every transition is moved up by 0.44 eV, which makes the least direct gap 1.18 eV, as in HSE06. That is also its band gap.", "The transition across r²SCAN+rVV10's least direct gap, at Γ, is weak: its Kane energy 2|p|²/m is 0.22 eV, as a mean over polarisations. The first transition at that point whose mean Kane energy is 1 eV or more lies 1.98 eV higher.", "Some polarisation reaches 1 per μm at 1.21 eV, and at 1.60 eV all of them do, a spread of 0.40 eV. The first polarisation lies along b and the last at 26° from c, 90° apart.", "Up to 8 eV, the mean ε₂, smoothed by 0.1 eV, has a peak of 6.2 at 6.6 eV.", "Light of 589 nm lies above the direct gap, so the index there is the real part of a complex one, which we haven't tested and which can change fast with the wavelength. The mean index doesn't rise from 656 nm to 486, where it is 2.55 and 2.51, so it has no Abbe number.", "Sunlight (AM1.5G) offers 40.9 mA/cm² above the band gap of 1.18 eV, of which a film 500 nm thick on a mirror, with no reflection at its front, absorbs 34.9. With only the radiative loss of a perfect absorber with that gap, a film's efficiency would be 28.4%.", "The remaining notes are on the crystal's structure and ground state.", "At its size, the gap in r²SCAN+rVV10 is typically 20 to 40% too narrow, by our tests, and can be under half the real one."]}, "run_times": {"this_property": ["HSE06 single point with band energies (8 atoms, 54 k-points, bands at 6 k-points): 28 s on 16 vCPUs (Intel Xeon).", "r²SCAN+rVV10 single point with independent-particle optics (8 atoms, 120 k-points, 60-point k-mesh for the optics, 112 bands, k·p interpolation between the k-points): 92 s on 4 vCPUs (Intel Xeon).", "r²SCAN+rVV10 single point with independent-particle optics (8 atoms, 120 k-points, 1 k-point for the optics, 35 empty bands): 63 s on 4 vCPUs (Intel Xeon).", "Together these used 18 vCPU-minutes."]}}